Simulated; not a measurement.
{"formula": "CsRbBeF4", "space_group": "P2_1/m", "property": "band gap under pressure", "method": {"name": "r²SCAN, from cells of slightly less and more volume with the shape and atoms relaxed, at 0 K", "program": "dft", "known_error": "In our tests of r²SCAN on nine mostly stiff crystals without moments, the gap's dE/d ln V was on average 1.0 eV from the measured one and its dE/dP 7 meV per GPa, though a soft crystal's error per GPa can be many times that."}, "notes": ["The remaining notes are on the crystal's structure and ground state.", "The gap of a halide in r²SCAN is typically 25 to 35% too narrow, by our tests."], "caution": "The crystal's structure or ground state is in some doubt; see the notes after the results.", "values": {"gap_slope_with_pressure_meV_per_GPa": 252, "gap_slope_with_log_volume_eV": -5.23, "least_direct_gap_slope_with_log_volume_eV": -5.42, "hydrostatic_bulk_modulus_GPa": 20.7}, "structure": {"cell": {"a": 5.691, "b": 5.807, "c": 8.013, "beta": 95.28}, "sites": [["Cs", "2e", 0.2625, 0.25, 0.1236], ["Rb", "2e", 0.7903, 0.25, 0.5162], ["Be", "2e", 0.2904, 0.25, 0.7134], ["F", "2e", 0.2994, 0.25, 0.5171], ["F", "2e", 0.543, 0.25, 0.8018], ["F", "4f", 0.1535, 0.033, 0.7615]], "relaxed_in": "r²SCAN", "starting_structure": "a calculated one from the Alexandria database"}, "ground_state": {"method": "r²SCAN", "program": "dft", "energy_above_hull_meV_per_atom": 20, "band_gap_eV": 7.45, "magnetic_order": "none"}, "notes_on_the_results": {"notes": ["With 2% less and more volume (steps of 0.02 in ln V), and the shape and atoms relaxed, the pressure changes by +0.44 and −0.39 GPa, which is a bulk modulus of 20.7 GPa. Each 1% of volume changes a by 0.42%, b by 0.33% and c by 0.19%, and the angles too.", "The r²SCAN gap changes by +106 meV when squeezed and by −103 meV when stretched, so dE/d ln V is −5.23 eV and dE/dP is 251.9 meV per GPa.", "The least direct gap changes by +110 meV when squeezed and by −107 meV when stretched, so its dE/d ln V is −5.42 eV and its dE/dP is 261.4 meV per GPa.", "The remaining notes are on the crystal's structure and ground state.", "The crystal's relaxation moved far from the starting structure."]}, "run_times": {"this_property": ["r²SCAN relaxation in a fixed cell, 7 runs (14 atoms, 160 k-points): from 22 s (3 steps) to 78 s (6 steps) on 16 vCPUs, summing to 6.2 min.", "r²SCAN single point with band energies, 3 runs (14 atoms, 36 k-points): from 6 s (bands at 59 k-points) to 9 s (bands at 58 k-points) on 16 vCPUs, summing to 22 s.", "Together these used 1.7 vCPU-hours."]}}